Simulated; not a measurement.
{"reaction": "Zr(NMe2)(OMe)3 → ZrH(OMe)3 + MeN=CH2", "what": "β-Hydride elimination from NMe2 in (dimethylamido)trimethoxozirconium, in the gas", "ligands": {"NMe2": "dimethylamido", "OMe": "methoxo"}, "about": "Each species is calculated as one uncharged molecule in vacuum, in its lowest form found, whatever its form in a real solid, liquid or vapour. Molecules are chosen to fill series, and some have never been made.", "series": ["β-Hydride elimination from NMe2 in M(NMe2)(OMe)3, in the gas", "β-Hydride elimination from X in Zr(OMe)3X, in the gas", "β-Hydride elimination from NMe2 in Zr(NMe2)Z3, in the gas"], "method": {"program": "The DFT code, in Gaussian basis sets, with all electrons and scalar relativity (X2C).", "structures": "Shapes, conformers and spins were searched with the learned potential OrbMol-v2. The lowest few of each spin were then relaxed in PBE0-D3(BJ), which also gave the harmonic vibrations. That used x2c-TZVPPall on C and H, and the energies' basis on other atoms.", "energies": "Single points on those structures, each with a search for lower electronic states, in x2c-TZVPPall (quadruple zeta from K on) with added diffuse functions, and with no counterpoise correction. Open shells are unrestricted, and so is a singlet where that lowers it. Each species has the spin that is lowest in ωB97M-V, which is the main method. ωB97M(2) is a double hybrid.", "CCSD(T)": "On restricted Hartree–Fock orbitals, in x2c-TZVPPall, plus MP2's change on going to x2c-QZVPPall with added diffuse functions. Hf to Hg instead have cc-pwCVTZ-PP and cc-pwCVQZ-PP, with core potentials. The valence is correlated, with any shells just under it, and the rest is frozen. It isn't extrapolated to a complete basis.", "thermal_terms": "An ideal gas at 1 bar, of rigid rotors with PBE0-D3(BJ)'s unscaled harmonic vibrations. The entropy of modes under about 100 cm⁻¹ is damped by Grimme's formula. Only one conformer counts, so entropies and free energies of floppy molecules are rough. All the methods share these terms, and the spin–orbit shift.", "charges_and_bond_orders": "Intrinsic charges and spin populations come from the DFT code's own form of intrinsic atomic orbitals, and bond orders are Wiberg–Mayer indices in similar orbitals.", "spin_orbit_coupling": "Its shift is that of self-consistent two-component PBE0, in a triple-zeta basis with spin–orbit core potentials on heavy atoms. A light degenerate radical has its first-order lowering instead, and a free F, Cl or Br atom has its hydride's shift plus that lowering (an atom's from the DFT code's built-in PBE atom)."}, "check_against_measurements": "This kind of step is unchecked, as the check had no such case. On 16 measured enthalpies of reductive elimination (of H2, CH4, SiH4 or a halogen, mostly from groups 13 and 14), ωB97M-V is off by a mean of 11 kJ/mol (3.7%), and passes the marks that were set beforehand.", "check_of_the_search": "Of 139 random reactions that were searched again, with 2.5 times the effort and other random starts, 0 of 263 species and 2 of 32 saddles came out over 4 kJ/mol lower. The largest fall in a barrier was 41 kJ/mol (13%). The reaction enthalpies moved by a mean of 0.1 kJ/mol (0.04%). That leaves out 1 whose repeat hadn't ended.", "products_less_reactants": {"enthalpy_at_298_K_kJ_per_mol": {"ωB97M-V": 182.5, "PBE0-D3(BJ)": 196.8, "r²SCAN-D4": 192.8, "ωB97M(2)": 186.3, "CCSD(T)": 184.6}, "agreement": "The 5 values agree on its sign. They span 14 kJ/mol, or 8% of ωB97M-V's.", "its_parts_kJ_per_mol": {"ωB97M-V electronic energy": 200.3, "spin–orbit shift": 0.0, "PBE0-D3(BJ) zero-point energy": -17.2, "heating to 298 K": -0.6}, "PBE0-D3(BJ)_entropy_at_298_K_J_per_mol_K": 155, "ωB97M-V_Gibbs_energy_at_1_bar_kJ_per_mol": {"298 K": 136, "500 K": 102, "700 K": 68}, "D3(BJ)_dispersion's_part_of_PBE0's_value_kJ_per_mol": 13.2}, "barrier": {"path": "One step, in the reactant's spin, in which a hydrogen moves from the ligand's β carbon to the centre, through a four-membered ring. No other mechanism was searched, and one may be faster.", "search": "It's the lowest found in 40 tries with the learned potential OrbMol-v2, refined in PBE0-D3(BJ). It was followed downhill to both sides in PBE0-D3(BJ) too.", "check_against_measurements": "This reaction counts as unchecked, as the check had too few cases like it. A check on 9 measured activation energies (of β-hydride elimination from alkyls of B, Al and Ga, and of the decay of SiH4, Si2H6 and GeH4) missed its marks, as only 5 gave a saddle in PBE0. With ωB97M-V added for such saddles, 9 of the same cases give one, and ωB97M-V is off by a mean of 10 kJ/mol (6.3%), and most on Si2H6, whose saddle lies under its products. Its changes between like molecules are 83% off, and too few are clear for a verdict.", "notes": ["In enthalpy the saddle lies below the separate products, so parting those takes more than this barrier."], "from_the_separate_reactants_to_the_saddle_without_tunnelling": {"enthalpy_at_298_K_kJ_per_mol": {"ωB97M-V": 167.9, "PBE0-D3(BJ)": 174.8, "r²SCAN-D4": 162.5, "ωB97M(2)": 171.5, "CCSD(T)": 169.6}, "agreement": "The 5 values agree on its sign. They span 12 kJ/mol, or 7% of ωB97M-V's.", "its_parts_kJ_per_mol": {"ωB97M-V electronic energy": 183.3, "spin–orbit shift": 0.0, "PBE0-D3(BJ) zero-point energy": -13.1, "heating to 298 K": -2.3}, "PBE0-D3(BJ)_entropy_at_298_K_J_per_mol_K": -16, "ωB97M-V_Gibbs_energy_at_1_bar_kJ_per_mol": {"298 K": 173, "500 K": 175, "700 K": 177}, "D3(BJ)_dispersion's_part_of_PBE0's_value_kJ_per_mol": -3.1}, "saddle_in_PBE0-D3(BJ)": {"imaginary_wavenumber_cm⁻¹": 184, "breaking": [{"bond": "C–H", "length_Å": 1.975, "order": 0.19}, {"bond": "Zr–N", "length_Å": 2.436, "order": 0.3}], "forming": [{"bond": "Zr–H", "length_Å": 1.947, "order": 0.58}], "moving_hydrogen's_intrinsic_charge_e": -0.31, "centre's_intrinsic_charge_e": 1.46, "atoms_Å": "Zr 0.000 0.000 0.000; C 1.645 -2.057 -2.088; N 1.900 -1.183 -0.962; C 2.034 -1.748 0.187; H 0.570 -2.132 -2.276; H 2.102 -1.632 -2.982; H 2.045 -3.063 -1.927; H 2.332 -1.144 1.040; H 2.077 -2.832 0.320; H 0.218 -1.679 0.961; C -2.550 0.609 1.992; O -1.505 0.465 1.099; H -2.381 1.467 2.654; H -2.658 -0.285 2.615; H -3.496 0.770 1.462; C -1.454 0.048 -2.959; O -0.770 -0.122 -1.767; H -2.524 -0.143 -2.828; H -1.333 1.067 -3.342; H -1.077 -0.644 -3.723; C 2.434 2.103 0.247; O 1.291 1.355 0.495; H 3.092 1.594 -0.468; H 2.177 3.086 -0.162; H 2.993 2.263 1.175"}}, "rates": {"method": "Transition-state theory for this one path, with no tunnelling or recrossing. It's capped where the step or its reverse would outrun the collisions of hard spheres 5 Å across. It's the forward rate alone, in the high-pressure limit, so a small molecule at a reactor's pressure can be far slower, and a surface far faster. The rates aren't checked against measurements, and an error of 10 kJ/mol changes one 8-fold at 300 °C. The methods share their entropies, whose error can be tenfold too, and isn't in the spread.", "200 °C": {"log10_of_the_rate_per_s": {"ωB97M-V": -6.3, "PBE0-D3(BJ)": -7.1, "r²SCAN-D4": -5.7, "ωB97M(2)": -6.7, "CCSD(T)": -6.5}, "spread_across_methods_in_powers_of_ten": 1.4, "in_ωB97M-V": {"set_by": "the saddle", "ΔH_kJ_per_mol": 167, "log10_of_the_prefactor_of_exp(−ΔH/RT)_per_s": 12.2}}, "300 °C": {"log10_of_the_rate_per_s": {"ωB97M-V": -2.9, "PBE0-D3(BJ)": -3.6, "r²SCAN-D4": -2.4, "ωB97M(2)": -3.3, "CCSD(T)": -3.1}, "spread_across_methods_in_powers_of_ten": 1.1, "in_ωB97M-V": {"set_by": "the saddle", "ΔH_kJ_per_mol": 167, "log10_of_the_prefactor_of_exp(−ΔH/RT)_per_s": 12.3}}, "400 °C": {"log10_of_the_rate_per_s": {"ωB97M-V": -0.6, "PBE0-D3(BJ)": -1.1, "r²SCAN-D4": -0.2, "ωB97M(2)": -0.9, "CCSD(T)": -0.7}, "spread_across_methods_in_powers_of_ten": 1.0, "in_ωB97M-V": {"set_by": "the saddle", "ΔH_kJ_per_mol": 167, "log10_of_the_prefactor_of_exp(−ΔH/RT)_per_s": 12.4}}}, "species": [{"species": "Zr(NMe2)(OMe)3", "name": "(dimethylamido)trimethoxozirconium", "formula": "C5H15NO3Zr", "spin": "singlet", "starts_relaxed": {"by the learned potential": 32, "by DFT, until clearly higher": 2}, "in_PBE0-D3(BJ)": {"bonds_to_the_centre": [{"ligand": "NMe2", "count": 1, "distances_Å": {"Zr–N": 2.045}, "bond_order": 0.93, "relaxed_force_constant_N_per_m": 289, "ligand's_intrinsic_charge_e": -0.36}, {"ligand": "OMe", "count": 3, "distances_Å": {"Zr–O": 1.929}, "bond_order": 0.96, "relaxed_force_constant_N_per_m": 358, "ligand's_intrinsic_charge_e": -0.4}], "angles_degrees": {"N–Zr–O": [107, 110], "O–Zr–O": [109, 115]}, "centre's_charge_e": {"intrinsic": 1.56, "Bader": 2.58}, "dipole_moment_D": 0.43, "highest_filled_level_eV": -5.91, "orbital_gap_eV": 5.62, "zero_point_energy_kJ_per_mol": 538.0, "entropy_at_298_K_J_per_mol_K": 569, "strongest_harmonic_infrared_bands_[cm⁻¹,km/mol]": [[1208, 1068], [1216, 297], [2966, 264], [3000, 483], [3065, 235]], "atoms_Å": "Zr 0.000 0.000 0.000; C 1.489 -2.436 -1.184; N 0.979 -1.795 0.001; C 1.281 -2.537 1.199; H 1.071 -3.446 -1.310; H 1.231 -1.862 -2.078; H 2.584 -2.538 -1.157; H 0.869 -2.039 2.080; H 2.365 -2.644 1.354; H 0.855 -3.550 1.166; C -2.072 0.202 2.566; O -1.193 -0.014 1.517; H -1.797 1.099 3.131; H -2.064 -0.649 3.255; H -3.096 0.331 2.199; C -1.528 0.492 -2.887; O -0.865 0.156 -1.717; H -2.606 0.334 -2.785; H -1.360 1.543 -3.146; H -1.172 -0.123 -3.720; C 2.377 2.261 0.361; O 1.272 1.441 0.207; H 3.300 1.675 0.424; H 2.471 2.951 -0.485; H 2.292 2.859 1.276"}}, {"species": "ZrH(OMe)3", "name": "hydridotrimethoxozirconium", "formula": "C3H10O3Zr", "spin": "singlet", "starts_relaxed": {"by the learned potential": 32, "by DFT, until clearly higher": 1}, "in_PBE0-D3(BJ)": {"bonds_to_the_centre": [{"ligand": "H", "count": 1, "distances_Å": {"Zr–H": 1.874}, "bond_order": 0.83, "relaxed_force_constant_N_per_m": 151, "ligand's_intrinsic_charge_e": -0.36}, {"ligand": "OMe", "count": 3, "distances_Å": {"Zr–O": 1.913}, "bond_order": 1.01, "relaxed_force_constant_N_per_m": 387, "ligand's_intrinsic_charge_e": -0.37}], "angles_degrees": {"H–Zr–O": [106], "O–Zr–O": [113]}, "centre's_charge_e": {"intrinsic": 1.47, "Bader": 2.5}, "dipole_moment_D": 2.9, "highest_filled_level_eV": -7.35, "orbital_gap_eV": 7.01, "zero_point_energy_kJ_per_mol": 341.6, "entropy_at_298_K_J_per_mol_K": 464, "strongest_harmonic_infrared_bands_[cm⁻¹,km/mol]": [[582, 430], [1206, 1340], [1632, 380], [3012, 315], [3082, 199]], "atoms_Å": "Zr 0.000 0.000 0.000; H -0.696 -1.569 -0.754; C 2.062 -0.812 2.438; O 1.179 -0.575 1.393; H 1.686 -0.382 3.371; H 2.193 -1.888 2.585; H 3.043 -0.373 2.226; C -2.488 1.809 1.182; O -1.511 0.974 0.655; H -2.536 2.751 0.626; H -2.279 2.038 2.232; H -3.468 1.327 1.125; C 1.611 1.687 -2.327; O 0.908 0.903 -1.421; H 1.586 1.231 -3.321; H 1.172 2.687 -2.398; H 2.657 1.790 -2.023"}}, {"species": "MeN=CH2", "name": "N-methylmethanimine", "formula": "C2H5N", "smiles": "C=NC", "spin": "singlet"}], "run_times": ["search over shapes, conformers and spins, with the learned potential OrbMol-v2, 3 runs (8 to 25 atoms): 23 to 194 s each on 4 vCPUs (AMD EPYC).", "PBE0-D3(BJ) relaxations and vibrations, in the DFT code (25 atoms): 346 s on 16 vCPUs (AMD EPYC).", "single points in four functionals, with PBE0's charges and bond orders, in the DFT code, 2 runs (25 atoms): 133 to 139 s each on 16 vCPUs (AMD EPYC).", "PBE0-D3(BJ) relaxations and vibrations, in the DFT code (17 atoms): 176 s on 8 vCPUs (AMD EPYC).", "single points in four functionals, with PBE0's charges and bond orders, in the DFT code (17 atoms): 104 s on 8 vCPUs (AMD EPYC).", "PBE0-D3(BJ) relaxations and vibrations, in the DFT code (8 atoms): 34 s on 4 vCPUs (AMD EPYC).", "single points in four functionals, with PBE0's charges and bond orders, in the DFT code (8 atoms): 23 s on 4 vCPUs (AMD EPYC).", "PBE0 single points without and with spin–orbit coupling, in the DFT code, 2 runs (25 atoms): 22 to 27 s each on 8 vCPUs (AMD EPYC).", "CCSD(T) in a triple-zeta basis, and MP2 in a quadruple-zeta one, in the DFT code, 2 runs (25 atoms): 37 s each on one H200.", "PBE0 single points without and with spin–orbit coupling, in the DFT code, 2 runs (8 to 17 atoms): 4 to 13 s each on 4 vCPUs (AMD EPYC).", "CCSD(T) in a triple-zeta basis, and MP2 in a quadruple-zeta one, in the DFT code (17 atoms): 329 s on 16 vCPUs (AMD EPYC).", "CCSD(T) in a triple-zeta basis, and MP2 in a quadruple-zeta one, in the DFT code (8 atoms): 6 s on 8 vCPUs (AMD EPYC).", "search for the saddle point, with the learned potential OrbMol-v2 (25 atoms): 818 s on 4 vCPUs (AMD EPYC).", "PBE0-D3(BJ) saddle search and vibrations, in the DFT code (25 atoms): 721 s on 16 vCPUs (AMD EPYC)."]}